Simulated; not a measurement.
{"formula": "Ag2CuO2", "space_group": "Immm", "property": "magnetic ground state among collinear orders", "method": {"name": "r²SCAN", "program": "dft", "known_error": "On oxides and halides that come out as metals without a U in our tests, it told rightly whether a magnet has a net moment or is an antiferromagnet in 25 of 44, and gave moments to 32 of 38 that have no magnetic order. Its competing phases and elements may have used any of our builds. Put on one zero, their energies agreed within 0.13 meV per atom in nine of ten, but about one magnetic run in fifty ended in another state."}, "notes": ["The moments are spins alone, and a site's is that within a sphere whose radius is about 0.4 of its atom's shortest bond.", "r²SCAN binds monovalent Cu in oxides too weakly against divalent Cu and the metal, by about 0.1 eV for each Cu atom in our test against measurement. So it makes Cu₂O unstable against CuO and Cu, though the real one is stable.", "Without a U, r²SCAN can turn an insulating oxide or halide with moments into a metal.", "r²SCAN can give a metal moments that are too large, or that the real one lacks, and can choose the wrong order."], "caution": "Some of these results are doubtful; see the notes after them.", "values": {"magnetic_order": "antiferromagnetic", "kind_of_order_is_decided_in_this_method": true, "net_moment_μB_per_formula_unit": 0.0, "site_moments_μB": {"Cu": [0.55, -0.55], "O": [0.18, -0.18, 0.0]}, "list_of_orders": [{"order": "the ground state's order (spins opposed in half of the Cu–Cu pairs at 2.91 Å, all at 4.47 Å and half at 5.63 Å)", "energy_meV_per_magnetic_atom": -19.0}, {"order": "spins opposed in half of the Cu–Cu pairs at 2.91 Å, half at 4.47 Å and 3/4 at 5.63 Å", "energy_meV_per_magnetic_atom": -14.0}, {"order": "spins opposed in none of the Cu–Cu pairs at 2.91 Å, all at 4.47 Å and half at 5.63 Å", "energy_meV_per_magnetic_atom": -13.6}, {"order": "spins opposed in half of the Cu–Cu pairs at 2.91 Å, none at 4.47 Å and 1/4 at 5.63 Å", "energy_meV_per_magnetic_atom": -12.8}, {"order": "spins opposed in all of the Cu–Cu pairs at 2.91 Å, all at 4.47 Å and half at 5.63 Å", "energy_meV_per_magnetic_atom": -0.4}, {"order": "parallel spins", "energy_meV_per_magnetic_atom": 0}]}, "structure": {"cell": {"a": 2.907, "b": 4.47, "c": 9.913}, "sites": [["Ag", "4i", 0, 0, 0.3524], ["Cu", "2a", 0, 0, 0], ["O", "4j", 0.5, 0, 0.1315]], "relaxed_in": "r²SCAN", "starting_structure": "a calculated one from the Materials Project"}, "ground_state": {"method": "r²SCAN", "program": "dft", "energy_above_hull_meV_per_atom": 54}, "notes_on_the_results": {"notes": ["By their coarse meshes of k-points, the list's energies can be several meV off.", "Spins are opposed in half of the Cu–Cu pairs at 2.91 Å.", "This is the lowest state found from nine collinear starts. The list's distances and energies, per Cu, are from rougher runs with fewer k-points, on the structure relaxed from parallel spins. With the two compared states relaxed and with the full k-points, this state lies 19.5 meV per Cu below parallel spins. The list leaves out further states, from −0.8 up."]}}